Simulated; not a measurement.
{"formula": "Ca2LaInSe4", "space_group": "P2/m", "property": "relaxed structure and formation energy", "method": {"name": "r²SCAN+rVV10", "program": "dft"}, "notes": ["A learned potential took the relaxation's first steps, and DFT finished it. No distortion of lower symmetry was looked for, except any that an order of spins or orbitals brings, so the crystal may be unstable against one.", "The hull is built from a list of measured and predicted phases of these elements, in the same method. Most of those were relaxed by a learned potential and then loosely by DFT, which in a few left the potential's cell as it was.", "A label such as Ca1 counts that element's sites, in the structure's order.", "Through its 6 Se, Ca1 shares edges with 6 Ca, 4 La and 2 In, and corners with 6 In. Through its 6 Se, Ca2 shares edges with 6 Ca, 2 La and 4 In, and corners with 6 La. Through its 6 Se, La shares edges with 6 Ca, 2 La and 4 In, and corners with 6 Ca. Through its 6 Se, In shares edges with 6 Ca, 4 La and 2 In, and corners with 6 Ca.", "Our list of phases has no other structure of this formula, so none was compared."], "caution": "Some of these results are doubtful; see the notes after them.", "values": {"formation_energy_eV_per_atom": -1.869, "energy_above_hull_meV_per_atom": 117, "cohesive_energy_eV_per_atom": 4.63, "band_gap_eV": 0.0, "states_at_fermi_level_per_eV_per_atom": 0.04, "unenhanced_sommerfeld_coefficient_mJ_per_K2_per_mol_of_atoms": 0.08, "density_g_per_cm3": 4.79, "volume_Å3_per_atom": 28.13, "magnetic_order": "none", "dimensions_of_bonding": 3, "is_polar": false, "nearest_neighbours_Å": {"Ca–Se": 2.94, "La–Se": 3.0, "In–Se": 3.11}, "neighbours": {"Ca1": "6 Se at 2.94 Å [CaSe₆ octahedron, angles 86 to 94°]", "Ca2": "6 Se (4 at 3.05 and 2 at 3.06 Å) [CaSe₆ octahedron, angles 85 to 95°]", "La": "6 Se (2 at 3.00 and 4 at 3.06 Å) [LaSe₆ octahedron]", "In": "6 Se (2 at 3.11 and 4 at 3.16 Å) [InSe₆ octahedron, angles 85 to 95°]", "Se1": "3 Ca (1 at 2.94 and 2 at 3.05 Å), 2 La at 3.06 Å and 1 In at 3.11 Å", "Se2": "3 Ca (2 at 2.94 and 1 at 3.06 Å), 1 La at 3.00 Å and 2 In at 3.16 Å"}, "lowest_mixture_of_other_formulas": [{"formula": "CaSe", "space_group": "Fm-3m", "share_of_atoms": 0.5, "formation_energy_eV_per_atom": -2.337, "structure_is_from": "the Materials Project"}, {"formula": "La2Se3", "space_group": "Pnma", "share_of_atoms": 0.312, "formation_energy_eV_per_atom": -2.356, "structure_is_by_analogy": true}, {"formula": "InSe", "space_group": "R3m", "share_of_atoms": 0.125, "formation_energy_eV_per_atom": -0.654, "structure_is_from": "the Materials Project"}, {"formula": "In", "share_of_atoms": 0.062}], "energy_above_that_mixture_meV_per_atom": 117}, "structure": {"cell": {"a": 7.341, "b": 4.29, "c": 7.541, "beta": 108.63}, "sites": [["Ca", "1a", 0, 0, 0], ["Ca", "1f", 0, 0.5, 0.5], ["La", "1e", 0.5, 0.5, 0], ["In", "1g", 0.5, 0, 0.5], ["Se", "2m", 0.2421, 0, 0.7562], ["Se", "2n", 0.2342, 0.5, 0.23]], "relaxed_in": "r²SCAN+rVV10", "before_relaxation": {"source": "a calculated one from the Alexandria database", "space_group": "P2/m", "cell": {"a": 7.389, "b": 4.33, "c": 7.616, "beta": 108.64}, "sites": [["Ca", "1a", 0, 0, 0], ["Ca", "1f", 0, 0.5, 0.5], ["La", "1e", 0.5, 0.5, 0], ["In", "1g", 0.5, 0, 0.5], ["Se", "2m", 0.2432, 0, 0.7576], ["Se", "2n", 0.2351, 0.5, 0.2285]]}}, "notes_on_the_results": {"notes": ["The states at the Fermi level are averaged over about 0.1 eV. Its bands overlap so little that this average may be what gives it most of them, so they and the Sommerfeld coefficient are only rough.", "The formation energy is relative to fcc Ca, double hcp La, fcc In and trigonal Se.", "No lower state came from starting with parallel spins.", "Any gap is under 0.05 eV, as the valence and conduction bands touch or nearly do.", "Its bands, in r²SCAN+rVV10, touch or overlap only slightly, and that functional can close a real gap."], "on_the_method": {"known_error": "On compounds with a large volume per atom in our tests, it missed measured formation enthalpies by 0.06 eV per atom and volumes by 1.7% on average. Its competing phases and elements may have used any of our builds. Put on one zero, their energies agreed within 0.13 meV per atom in nine of ten, but about one magnetic run in fifty ended in another state."}}, "run_times": {"relaxation_and_ground_state": ["The learned potential PET-MAD, first guess at the structure, which DFT may not use (8 atoms): 15 s on 4 vCPUs (AMD EPYC).", "r²SCAN+rVV10 single point, 2 runs (8 atoms): 14 s (128 k-points, light settings) and 16 s (48 k-points, spin-polarised) on 4 vCPUs (AMD EPYC).", "r²SCAN+rVV10 single point, 2 runs (8 atoms, 128 k-points, spin-polarised, light settings): 7 to 9 s each on 16 vCPUs (AMD EPYC).", "r²SCAN+rVV10 relaxation, 2 runs (8 atoms): 13 s (168 k-points, 5 steps) and 13 s (384 k-points, 4 steps) on 16 vCPUs (AMD EPYC).", "r²SCAN+rVV10 single point with band energies, 2 runs (8 atoms, 224 k-points): 8 s (bands at 10 k-points) and 11 s (bands at 311 k-points) on 16 vCPUs (AMD EPYC).", "Together these used 19 vCPU-minutes."]}}